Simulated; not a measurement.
{"material": "amorphous SiO₂/largely crystalline HfO₂ with an oxide layer of 75% Mo and 25% Pb", "family": "dipole layers between amorphous silica and largely crystalline hafnia", "design": {"dopant": "Mo", "codopant": "Pb", "share": 25}, "added_cations_1e14_per_cm2": {"Mo": 5.44, "Pb": 1.81}, "method": "Learned potentials made this structure. NEP89 quenched the two films, and PET-MAD relaxed them, and then, with every mass set to 25 u, melted the middle of the stack at 5000 K, held it at 3200 K for 4.5 ps, cooled it to 1400 K in 9 ps and then to 100 K, and relaxed it. r²SCAN at 500 eV (PAW, Γ point, dipole correction) then relaxed it for up to 12 steps, towards 0.12 eV/Å. Atoms tagged 0 stayed where the potentials put them, and those tagged 2 moved as one body. The undoped stacks' and crystalline oxides' values were calculated beforehand in the DFT code, with the same PAW files. A threshold shift is the vacuum step of a blank, which is the same stack with a layer of HfO₂, less this stack's.", "check_against_measurements": "This method missed its check: for six elements, differences between mean shifts were 0.32 V off, where 0.25 was allowed and predicting no change gives 0.44. That supports a large change's direction, and not its size. The other quantities are unchecked. No measured shift was compared for Mo. No measured shift was compared for Pb.", "limits": "There is no silicon channel, gate metal or fixed charge, and the layer was put at the interface by hand. The potentials have no explicit long-range electrostatics. PET-MAD's energies favour large dipoles more than r²SCAN's do, so it probably exaggerates differences between layers. The slab's free faces can set its gap. The melt's height is fixed by an assumed volume for each oxide, which the added thickness mostly repeats.", "note": "This is one small glass. Its step scatters from glass to glass by 0.6 to 1.2 V, depending on the layer, so only the mean of many is a prediction. A state's shares are as the DFT code divides it among the atoms, and another division would give other shares.", "zero_of_the_shifts": "The blank only adds HfO₂ to HfO₂, which should shift nothing, yet its vacuum step lies 0.26 ± 0.05 V from that of the stack with no layer, for an unknown cause. So the zero of these shifts is unsure by about that much, and those from the blank were mostly more negative than the measured ones.", "threshold_shift_of_all_cells_V": {"mean": -0.467, "standard_error": 0.072, "cells": 124, "mean_from_the_stack_with_no_layer": -0.209}, "r2SCAN": {"vacuum_step_hafnia_less_silica_eV": -0.82, "slab_gap_eV": 2.024, "highest_filled_state_shares": {"O": 0.95, "Si": 0.0, "Hf": 0.04, "Mo": 0.0, "Pb": 0.0}, "lowest_empty_state_shares": {"O": 0.41, "Si": 0.01, "Hf": 0.01, "Mo": 0.57, "Pb": 0.0}, "threshold_shift_V": 0.273, "largest_force_left_eV_per_angstrom": 0.079, "dopants": {"Mo": {"effective_coordination_number": 4.08, "oxygen_bond_angstrom": 1.802, "share_of_its_oxygens_on_Si": 0.15, "share_of_its_oxygens_on_Hf": 0.52}, "Pb": {"effective_coordination_number": 4.09, "oxygen_bond_angstrom": 2.428, "share_of_its_oxygens_on_Si": 0.0, "share_of_its_oxygens_on_Hf": 0.62}}, "Si_O_Si_bridges": 45, "oxygens_on_one_Si": 6, "O_O_bonds": 0}, "structure_from_the_learned_potentials": {"cell_angstrom": [10.5, 10.5, 31.0], "elements": "O O Si Si O O O O O Si O O O Si Si Si O O Si O Si O O Si O Si O Si O O O O O O O Si Si O Si O Si Si Si O O O Si Si O Si O O O O Si O O Si O O O O O O Si O O O O O Si O Hf O O O O Hf Hf Hf O O O O O Hf O Hf O Hf O O O O Hf Hf O O Hf O O O Hf Hf Hf O O O O Hf O O Hf O O Hf Hf O O O O O O O O Hf O Hf O O O O Hf O O O Hf Hf O Hf O O Hf O O Mo Mo O O Mo O O O O O O Pb O O Mo Pb Mo O Mo O O O O O O O O", "tags": "0101110001010011111010110011101101100000001000010100000110111011010100112212122211112121211122221212111212221122211211221221111211121221222112121111111111111111111111111111", "positions_angstrom": [[4.548, 9.423, 6.499], [9.828, 3.408, 9.606], [1.286, 8.733, 9.108], [0.59, 2.458, 10.015], [5.036, 2.125, 13.383], [3.667, 0.509, 10.575], [8.358, 1.677, 8.669], [8.595, 7.397, 7.963], [8.01, 4.345, 7.774], [4.194, 6.753, 10.482], [7.079, 8.586, 6.01], [0.407, 1.418, 11.279], [4.397, 6.359, 8.886], [4.321, 5.8, 7.39], [3.58, 9.787, 11.658], [4.855, 0.625, 13.994], [8.845, 8.472, 10.429], [7.579, 5.03, 12.207], [9.031, 5.604, 11.799], [0.946, 1.65, 8.651], [9.36, 7.284, 9.412], [2.76, 8.645, 8.421], [5.992, 1.375, 9.925], [4.257, 3.525, 13.724], [8.089, 6.135, 5.783], [7.242, 4.876, 6.43], [7.641, 9.06, 12.878], [4.422, 1.795, 9.949], [4.729, 10.01, 12.774], [6.336, 0.711, 5.527], [3.741, 8.288, 10.955], [3.092, 5.669, 10.993], [6.229, 2.314, 7.567], [6.575, 6.915, 13.69], [2.922, 3.73, 12.788], [0.662, 1.818, 7.04], [0.393, 9.435, 6.433], [3.767, 2.085, 8.501], [6.037, 2.273, 5.969], [2.039, 2.406, 6.465], [8.977, 3.139, 8.238], [6.831, 1.205, 8.567], [0.82, 10.391, 11.714], [0.237, 0.528, 6.134], [6.647, 10.227, 7.946], [4.456, 2.57, 5.828], [3.451, 2.866, 7.084], [8.93, 8.563, 12.082], [1.895, 8.942, 5.992], [3.007, 4.066, 11.212], [9.952, 2.892, 6.956], [6.951, 3.549, 5.458], [3.434, 4.455, 7.366], [9.718, 8.455, 5.84], [8.378, 7.651, 6.375], [4.313, 3.227, 10.705], [1.739, 3.498, 10.42], [3.227, 8.516, 6.847], [10.101, 9.651, 12.446], [10.017, 4.385, 12.411], [2.209, 10.149, 12.52], [3.613, 6.975, 6.519], [5.24, 4.737, 13.342], [5.576, 6.441, 11.27], [6.135, 9.835, 6.449], [9.062, 5.886, 10.201], [0.512, 7.299, 9.285], [9.381, 7.025, 12.522], [0.296, 9.447, 8.046], [5.799, 5.492, 6.823], [6.203, 5.786, 12.62], [1.248, 9.616, 10.385], [1.422, 0.168, 24.013], [5.256, 8.923, 23.534], [6.692, 4.587, 16.879], [0.053, 0.172, 25.486], [1.025, 1.254, 17.162], [9.259, 1.918, 25.113], [1.421, 7.168, 24.012], [9.259, 8.917, 25.116], [1.271, 7.132, 21.929], [1.01, 2.605, 14.468], [6.094, 0.173, 21.901], [4.02, 9.254, 20.134], [5.302, 7.171, 25.492], [2.3, 8.777, 21.237], [8.113, 0.168, 25.541], [4.076, 5.441, 21.63], [2.533, 1.918, 23.729], [0.339, 5.344, 21.255], [3.976, 3.354, 21.593], [7.618, 1.882, 20.49], [0.054, 7.171, 25.486], [8.113, 3.669, 25.54], [4.006, 8.917, 25.117], [6.67, 7.169, 24.018], [2.272, 3.058, 19.327], [0.006, 5.424, 23.528], [2.589, 2.094, 16.006], [7.781, 1.919, 23.73], [7.76, 5.094, 19.257], [9.218, 10.357, 21.542], [5.754, 2.105, 21.144], [1.421, 3.669, 24.012], [5.606, 8.776, 21.38], [8.113, 7.168, 25.542], [5.302, 0.17, 25.49], [7.782, 5.42, 23.729], [9.071, 2.892, 17.481], [2.391, 2.16, 21.104], [7.784, 8.918, 23.73], [5.302, 3.67, 25.492], [4.005, 5.418, 25.118], [6.492, 2.004, 16.618], [1.356, 3.693, 21.954], [4.006, 1.917, 25.119], [7.145, 8.569, 18.002], [6.741, 7.165, 21.985], [0.007, 8.923, 23.529], [5.255, 5.423, 23.534], [5.741, 3.297, 19.172], [0.053, 3.67, 25.484], [2.861, 3.669, 25.54], [4.106, 1.231, 20.135], [9.246, 6.706, 21.058], [9.225, 1.844, 21.544], [9.211, 4.079, 21.509], [6.671, 0.168, 24.018], [3.91, 7.474, 21.801], [0.252, 1.798, 20.248], [6.6, 3.762, 21.994], [2.861, 0.168, 25.54], [9.267, 8.671, 20.534], [0.006, 1.923, 23.527], [2.535, 8.919, 23.726], [2.003, 0.19, 21.852], [9.258, 5.418, 25.114], [6.67, 3.669, 24.018], [5.255, 1.924, 23.534], [0.463, 2.661, 18.457], [4.041, 5.144, 18.027], [2.86, 7.168, 25.539], [7.576, 5.394, 21.242], [2.534, 5.419, 23.728], [6.239, 6.909, 18.114], [6.504, 8.634, 14.488], [4.143, 0.153, 18.55], [0.762, 8.905, 19.882], [6.261, 0.076, 14.647], [10.07, 3.504, 14.07], [8.72, 2.375, 14.625], [1.642, 6.574, 17.78], [9.081, 8.198, 18.482], [2.466, 5.532, 20.263], [0.236, 4.75, 19.192], [3.728, 3.521, 15.232], [0.643, 9.218, 17.557], [7.543, 8.385, 15.904], [1.641, 3.881, 17.1], [6.01, 4.881, 18.415], [9.248, 5.728, 17.682], [8.127, 1.769, 16.404], [10.014, 4.788, 15.154], [2.299, 5.099, 18.406], [3.826, 1.603, 17.556], [2.93, 9.627, 17.873], [3.544, 0.708, 14.954], [8.479, 0.162, 16.973], [5.733, 10.1, 18.016], [7.2, 8.886, 20.043], [5.533, 5.589, 20.4], [4.933, 8.352, 15.04]]}, "structure_after_r2SCAN": {"cell_angstrom": [10.5, 10.5, 31.0], "elements": "O O Si Si O O O O O Si O O O Si Si Si O O Si O Si O O Si O Si O Si O O O O O O O Si Si O Si O Si Si Si O O O Si Si O Si O O O O Si O O Si O O O O O O Si O O O O O Si O Hf O O O O Hf Hf Hf O O O O O Hf O Hf O Hf O O O O Hf Hf O O Hf O O O Hf Hf Hf O O O O Hf O O Hf O O Hf Hf O O O O O O O O Hf O Hf O O O O Hf O O O Hf Hf O Hf O O Hf O O Mo Mo O O Mo O O O O O O Pb O O Mo Pb Mo O Mo O O O O O O O O", "tags": "0101110001010011111010110011101101100000001000010100000110111011010100112212122211112121211122221212111212221122211211221221111211121221222112121111111111111111111111111111", "positions_angstrom": [[4.548, 9.423, 6.499], [9.831, 3.414, 9.601], [1.286, 8.733, 9.108], [0.612, 2.489, 10.001], [5.068, 2.184, 13.292], [3.665, 0.558, 10.596], [8.358, 1.677, 8.669], [8.595, 7.397, 7.963], [8.01, 4.345, 7.774], [4.228, 6.791, 10.472], [7.079, 8.586, 6.01], [0.463, 1.457, 11.274], [4.397, 6.359, 8.886], [4.321, 5.8, 7.39], [3.6, 9.818, 11.659], [4.907, 0.703, 13.95], [8.862, 8.512, 10.401], [7.621, 5.117, 12.26], [9.064, 5.672, 11.81], [0.946, 1.65, 8.651], [9.361, 7.303, 9.408], [2.76, 8.645, 8.421], [5.995, 1.384, 9.924], [4.295, 3.584, 13.647], [8.089, 6.135, 5.783], [7.242, 4.876, 6.43], [7.627, 9.122, 12.798], [4.432, 1.825, 9.947], [4.746, 10.043, 12.776], [6.336, 0.711, 5.527], [3.768, 8.326, 10.944], [3.129, 5.715, 11.002], [6.229, 2.314, 7.567], [6.538, 7.009, 13.689], [2.935, 3.747, 12.739], [0.662, 1.818, 7.04], [0.393, 9.435, 6.433], [3.767, 2.085, 8.501], [6.037, 2.273, 5.969], [2.039, 2.406, 6.465], [8.977, 3.139, 8.238], [6.831, 1.205, 8.567], [0.844, 10.42, 11.7], [0.237, 0.528, 6.134], [6.647, 10.227, 7.946], [4.456, 2.57, 5.828], [3.451, 2.866, 7.084], [8.939, 8.626, 12.051], [1.895, 8.942, 5.992], [3.025, 4.107, 11.172], [9.952, 2.892, 6.956], [6.951, 3.549, 5.458], [3.434, 4.455, 7.366], [9.718, 8.455, 5.84], [8.378, 7.651, 6.375], [4.335, 3.281, 10.658], [1.756, 3.552, 10.368], [3.227, 8.516, 6.847], [10.109, 9.708, 12.428], [10.078, 4.471, 12.391], [2.223, 10.153, 12.515], [3.613, 6.975, 6.519], [5.243, 4.805, 13.239], [5.635, 6.513, 11.226], [6.135, 9.835, 6.449], [9.054, 5.916, 10.208], [0.512, 7.299, 9.285], [9.412, 7.102, 12.51], [0.296, 9.447, 8.046], [5.799, 5.492, 6.823], [6.228, 5.878, 12.602], [1.256, 9.626, 10.378], [1.633, 0.417, 23.933], [5.467, 9.172, 23.454], [6.819, 4.796, 16.78], [0.264, 0.421, 25.406], [1.165, 1.428, 17.178], [9.47, 2.167, 25.034], [1.632, 7.418, 23.932], [9.47, 9.166, 25.036], [1.483, 7.371, 21.846], [1.105, 2.7, 14.453], [6.305, 0.421, 21.813], [4.223, 9.511, 20.089], [5.513, 7.42, 25.412], [2.508, 9.024, 21.17], [8.324, 0.417, 25.462], [4.275, 5.688, 21.558], [2.744, 2.167, 23.65], [0.539, 5.587, 21.187], [4.189, 3.602, 21.506], [7.834, 2.142, 20.401], [0.265, 7.42, 25.407], [8.324, 3.918, 25.461], [4.217, 9.166, 25.037], [6.881, 7.418, 23.938], [2.459, 3.309, 19.258], [0.217, 5.673, 23.449], [2.708, 2.222, 15.996], [7.992, 2.168, 23.65], [7.963, 5.338, 19.17], [9.42, 10.604, 21.47], [5.967, 2.357, 21.056], [1.632, 3.918, 23.933], [5.819, 9.024, 21.308], [8.324, 7.417, 25.463], [5.513, 0.419, 25.411], [7.993, 5.668, 23.649], [9.213, 3.043, 17.461], [2.6, 2.409, 21.037], [7.995, 9.167, 23.65], [5.513, 3.919, 25.412], [4.216, 5.667, 25.038], [6.632, 2.187, 16.588], [1.58, 3.956, 21.878], [4.217, 2.166, 25.039], [7.354, 8.82, 17.924], [6.95, 7.412, 21.908], [0.218, 9.172, 23.45], [5.466, 5.672, 23.455], [5.954, 3.539, 19.101], [0.264, 3.919, 25.405], [3.072, 3.918, 25.461], [4.299, 1.475, 20.064], [9.451, 6.95, 20.981], [9.418, 2.088, 21.492], [9.413, 4.332, 21.445], [6.882, 0.416, 23.939], [4.119, 7.713, 21.724], [0.457, 2.055, 20.211], [6.806, 4.008, 21.914], [3.072, 0.417, 25.461], [9.471, 8.914, 20.466], [0.217, 2.172, 23.448], [2.746, 9.168, 23.646], [2.202, 0.434, 21.773], [9.469, 5.667, 25.035], [6.881, 3.918, 23.938], [5.466, 2.173, 23.454], [0.615, 2.897, 18.419], [4.232, 5.387, 17.948], [3.071, 7.417, 25.46], [7.776, 5.641, 21.162], [2.744, 5.668, 23.648], [6.469, 7.148, 18.03], [6.562, 8.738, 14.478], [4.342, 0.379, 18.503], [0.969, 9.143, 19.804], [6.324, 0.182, 14.584], [10.175, 3.611, 14.061], [8.822, 2.488, 14.607], [1.8, 6.742, 17.688], [9.292, 8.41, 18.412], [2.672, 5.765, 20.166], [0.41, 4.97, 19.128], [3.823, 3.627, 15.168], [0.89, 9.361, 17.464], [7.702, 8.524, 15.816], [1.804, 4.054, 17.042], [6.217, 5.121, 18.336], [9.48, 6.025, 17.625], [8.264, 1.924, 16.4], [10.143, 4.895, 15.143], [2.502, 5.289, 18.332], [4.008, 1.821, 17.497], [3.123, 9.845, 17.841], [3.616, 0.806, 14.931], [8.568, 0.301, 16.957], [5.942, 10.344, 17.989], [7.419, 9.121, 19.967], [5.73, 5.838, 20.323], [5.029, 8.495, 15.15]]}, "run_times": ["melt and quench of 2 cells with the learned potential PET-MAD, 64 runs (172 atoms): 2,298 to 9,386 s each on 4 vCPUs (AMD EPYC, Intel Xeon).", "r²SCAN relaxation, 128 runs (172 atoms): 112 to 1,208 s each on 16 vCPUs (AMD EPYC, Intel Xeon).", "HSE06 single point, 4 runs (172 atoms): 526 to 946 s each on 16 vCPUs (AMD EPYC, Intel Xeon)."]}